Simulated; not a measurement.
{"formula": "ZrTa2Ir2Ga2", "space_group": "R-3m", "property": "orbital make-up of the electronic states", "method": {"name": "r²SCAN, with Löwdin's projections of the states", "program": "our DFT code", "known_error": "In our tests on 61 crystals, our DFT code and VASP agreed within 0.05 eV on a centre and 1 point on a share nine times in ten, but another choice of orbitals often changes a share by 10 to 60% of itself, and typically moves a centre by 0.1 eV, or by 0.3 for an early metal's d and 0.7 for a metal's p."}, "notes": ["Our DFT code projects the states on free atoms' orbitals, made orthogonal by Löwdin's method, and our own script averages over energy, so counts and shares are approximate.", "A shell's centre is the mean energy of the middle 80% of its filled states, over all its element's atoms, and its marks are the means around their 10% and 90% points. Its count includes its share of the bonds, so a formally empty shell has one too.", "Energies are from the Fermi level, and states are counted down to −12 eV, or −17 for Zr 4d, Ta 5d, Ga 4s and Ga 4p. A shell may have gaps between its marks, so its centre is a mean and needn't be a level. Weight in a distant band can pull a mark far out, and the centre too.", "Densities of states are of both spins, and are converged to about 5%, except beside narrow peaks and in dips. Those at the Fermi level are averaged over about 0.1 eV, so beside a steep edge they take in its tail.", "The rest of the states lies in shells that aren't named, such as most elements' outer s, or in no orbital, as between the atoms. Most metals' empty p shells aren't projected on, so their neighbours' counts and shares take in part of that weight.", "These states are calculated without spin–orbit coupling, which would split Ir 5d and Ta 5d."], "structure": {"cell": {"a": 4.322, "c": 23.597}, "sites": [["Zr", "3a", 0, 0, 0], ["Ta", "6c", 0, 0, 0.1268], ["Ir", "6c", 0, 0, 0.2372], ["Ga", "6c", 0, 0, 0.396]], "relaxed_in": "r²SCAN", "starting_structure": "a calculated one from the Alexandria database"}, "values": {"filled_shells": {"Zr 4d": {"electrons_per_atom": 3.1, "centre_eV": -2.03, "lower_mark_eV": -5.9, "upper_mark_eV": -0.4}, "Ta 5d": {"electrons_per_atom": 3.8, "centre_eV": -3.2, "lower_mark_eV": -5.6, "upper_mark_eV": -0.9}, "Ir 5d": {"electrons_per_atom": 7.8, "centre_eV": -3.92, "lower_mark_eV": -5.2, "upper_mark_eV": -2.4}, "Ga 4s": {"electrons_per_atom": 1.2, "centre_eV": -7.03, "lower_mark_eV": -8.8, "upper_mark_eV": -2.7}, "Ga 4p": {"electrons_per_atom": 2.5, "centre_eV": -3.02, "lower_mark_eV": -6.1, "upper_mark_eV": -0.7}}, "states_at_the_fermi_level_per_eV_per_atom": 0.2, "mean_states_per_eV_per_atom_in_ranges_from_the_fermi_level": {"−1.5 to 0 eV": 0.58, "−0.3 to 0 eV": 0.34, "0 to 0.3 eV": 0.25, "0 to 1.5 eV": 0.54}, "shares_at_the_fermi_level_percent": {"Zr 4d": 34, "Ta 5d": 24, "Ga 4p": 22, "Ir 5d": 15, "the rest": 5}, "states_at_the_fermi_level_per_eV_per_atom_of_its_element": {"Zr 4d": 0.47, "Ta 5d": 0.16, "Ir 5d": 0.11, "Ga 4s": 0.002, "Ga 4p": 0.15}}, "ground_state": {"method": "r²SCAN", "program": "our DFT code", "energy_above_hull_meV_per_atom": 79, "magnetic_order": "none"}, "notes_on_the_results": {"notes": ["Within 1.5 eV of the Fermi level the density of states, per eV and atom and averaged over about 0.1 eV, is highest (0.99) at +0.95 eV. It stays above half of that from +0.48 to +1.18 eV. Within 1.5 eV of the Fermi level it is lowest (0.19) at +0.05 eV."]}, "run_times": {"this_property": ["Our DFT code, r²SCAN single point with density of states (7 atoms, 10×10×10 k-mesh, 18×18×18 k-mesh for the density of states): 30 s on 16 vCPUs (AMD EPYC)."]}}